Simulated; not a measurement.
{"material": "amorphous Ge₄₀Se₄₀Te₂₀", "family": "selector and phase-change alloys", "design": {"base": "Te", "second": "Ge", "second_percent": 40, "third": "Se", "third_percent": 40, "fourth": null, "fourth_percent": 0}, "nominal_atomic_percent": {"Ge": 40.0, "Se": 40.0, "Te": 20.0}, "method": "One cell of this glass, which learned potentials quenched from the melt and DFT then relaxed. One cell's values scatter about the glass's. The melts were cooled under a load, which was chosen to bring six trial glasses near their measured densities. So fast a quench leaves more disorder than a real glass has, and the composition may really crystallise or unmix. VASP then calculated the cells in r²SCAN+rVV10 at one k-point, without spin. A cell counts as relaxed if no force is over 0.15 eV/Å. A learned potential proposes how the ions follow a strain or a field, and directions in which it slides are pinned. That can leave one cell's modulus a fifth too high. The moduli are Voigt's averages, an upper bound. Neighbours are counted within 0.4 Å of the sum of their covalent radii but not across four-membered rings, and their means are over the atoms. The mean bond length averages each kind of bond's median. The formation energy is from the elements' crystals and molecules, whose runs had their own cutoff and k-meshes, with no correction. The electrons' responses are plain r²SCAN's. The spectrum is of independent electrons on a finer mesh, with the empty bands raised by HSE06's shift. Tauc's line is fitted where α is 100,000 to 400,000 per cm. The index is at 1550 nm, from that spectrum alone. The index leaves out the defects' absorption, below the Tauc gap or under 0.25 eV in r²SCAN. A nearly gapless cell's index can be a fifth from the others'.", "check_against_measurements": {"summary": "Against measurements on chalcogenide films and glasses, this method's mean error, and its root-mean-square error in a change, were: density 3% low and 4% (32 cases, and 1 with no value); Young's modulus 14% low and 20% (32 cases); index 7% high and 11% (18 cases); dielectric constant κ 4% high and 24% (8 cases, and 2 with no value); Tauc gap 22% low and 29% (27 cases). Over amorphous materials of all sorts, they were 1% high and 2% for 50 bond lengths, and 1% high and 13% for 53 coordination numbers. Between like materials the Tauc gap did no better than predicting no change. There were too few cases to judge dielectric constant κ. No formation energy or thermal conductivity was compared.", "properties": {"density": {"bar": "met", "least_change_taken_as_resolved": "10%"}, "Young's modulus": {"bar": "missed, with an error in a change of 20%, against a bar of 13% and 44% for predicting no change", "least_change_taken_as_resolved": "22%"}, "refractive index": {"bar": "missed, with an error in a change of 11%, against a bar of 3.5% and 22% for predicting no change", "least_change_taken_as_resolved": "13%"}, "mean bond length": {"bar": "missed, with an error in a change of 2.7% among films, against a bar of 2% and 22% for predicting no change", "least_change_taken_as_resolved": "4%"}, "mean coordination number": {"bar": "missed, with an error in a change of 13% (15% among films), against a bar of 10% and 69% for predicting no change", "least_change_taken_as_resolved": "17%"}}, "failed": {"Tauc gap, between like materials": "an error in a change of 29%, against a bar of 9% and 24% for predicting no change"}}, "atoms_in_the_cell": {"Ge": 40, "Se": 40, "Te": 20}, "density_g_per_cm3": 4.917, "youngs_modulus_gpa": 23.891, "mean_coordination": 2.76, "mean_bond_length_angstrom": 2.511, "formation_energy_ev_per_atom": -0.102, "bulk_modulus_gpa": 17.916, "shear_modulus_gpa": 9.349, "failures": [], "structure_from_the_learned_potential": {"cubic_cell_side_angstrom": 14.272, "positions_angstrom": {"Ge": [[8.169, 10.761, 9.646], [8.347, 3.185, 13.327], [4.582, 9.037, 1.541], [11.527, 5.256, 4.253], [12.17, 3.674, 12.618], [9.278, 8.25, 5.112], [3.573, 1.979, 8.815], [11.233, 11.094, 4.768], [4.448, 11.734, 2.719], [0.808, 4.112, 10.002], [1.8, 12.564, 12.932], [10.763, 3.229, 10.523], [11.51, 4.817, 8.685], [8.348, 5.486, 1.812], [5.346, 13.507, 9.807], [6.274, 6.129, 6.924], [11.38, 1.362, 13.398], [13.512, 8.205, 3.218], [0.584, 1.719, 14.163], [11.043, 12.279, 1.566], [7.728, 12.749, 4.446], [8.719, 13.788, 11.883], [6.556, 8.294, 8.938], [1.797, 12.659, 7.826], [13.567, 0.831, 8.101], [5.0, 5.188, 14.026], [2.696, 6.307, 3.006], [2.323, 8.908, 9.896], [5.098, 0.581, 3.597], [1.296, 9.36, 13.779], [9.944, 10.186, 12.655], [10.648, 0.344, 5.74], [14.046, 10.237, 7.056], [3.758, 1.651, 12.158], [3.055, 9.52, 6.539], [1.419, 5.506, 1.017], [4.083, 3.453, 5.374], [4.198, 13.02, 5.998], [7.739, 7.402, 0.127], [8.93, 2.706, 4.292]], "Se": [[2.712, 1.839, 6.56], [13.794, 5.905, 4.198], [6.351, 13.483, 2.138], [12.827, 11.956, 3.296], [6.117, 0.422, 5.712], [6.563, 9.54, 10.929], [12.993, 0.591, 5.734], [7.962, 13.091, 9.435], [7.604, 9.878, 7.499], [10.399, 10.284, 10.278], [2.718, 4.768, 13.398], [6.262, 6.547, 12.61], [2.672, 0.621, 14.235], [3.128, 4.203, 9.603], [2.55, 0.354, 10.214], [9.603, 0.29, 3.594], [3.381, 10.906, 8.738], [7.799, 6.263, 8.776], [12.169, 9.217, 5.972], [6.101, 3.037, 14.185], [4.629, 2.844, 3.132], [6.887, 9.512, 0.835], [1.163, 11.343, 0.782], [6.072, 3.798, 6.642], [5.849, 1.604, 9.153], [13.737, 11.844, 8.72], [2.76, 5.407, 5.237], [8.254, 11.751, 13.187], [9.775, 4.842, 14.134], [9.484, 2.094, 6.748], [9.155, 1.142, 0.046], [11.221, 3.108, 3.441], [4.534, 7.327, 8.126], [3.022, 13.698, 3.762], [9.631, 7.856, 13.002], [1.291, 11.363, 5.605], [5.325, 11.066, 4.945], [0.993, 8.305, 7.77], [8.399, 3.223, 10.936], [3.525, 8.574, 13.574]], "Te": [[12.144, 10.774, 13.892], [10.356, 7.087, 2.772], [14.188, 2.115, 11.571], [5.158, 6.259, 2.155], [13.965, 7.419, 0.454], [0.296, 6.372, 11.141], [6.71, 7.56, 4.831], [12.864, 0.319, 0.983], [4.33, 11.551, 13.023], [11.591, 13.585, 11.634], [12.191, 7.044, 9.888], [0.426, 10.116, 11.413], [9.253, 10.5, 3.162], [11.01, 0.865, 9.285], [1.95, 8.685, 3.574], [14.255, 3.501, 1.677], [10.195, 5.697, 6.494], [5.64, 13.991, 12.482], [13.753, 3.742, 7.748], [10.029, 12.315, 6.752]]}}, "structure_relaxed_by_dft": {"cubic_cell_side_angstrom": 14.276, "positions_angstrom": {"Ge": [[8.189, 10.828, 9.573], [8.445, 3.189, 13.371], [4.459, 9.133, 1.237], [11.419, 5.289, 4.268], [12.255, 3.71, 12.642], [9.266, 8.305, 5.227], [3.603, 1.946, 8.844], [11.224, 11.065, 4.698], [4.425, 11.83, 2.628], [0.837, 4.088, 10.005], [1.665, 12.63, 12.996], [10.854, 3.261, 10.55], [11.551, 4.795, 8.64], [8.352, 5.506, 1.741], [5.445, 13.463, 9.84], [6.212, 6.134, 7.111], [11.448, 1.39, 13.42], [13.474, 8.213, 3.2], [0.651, 1.77, 14.269], [10.98, 12.242, 1.485], [7.747, 12.768, 4.435], [8.788, 13.861, 11.857], [6.481, 8.392, 9.016], [1.784, 12.73, 7.777], [13.629, 0.735, 8.064], [5.023, 5.137, 14.05], [2.707, 6.326, 3.052], [2.275, 9.005, 9.918], [5.183, 0.639, 3.703], [1.246, 9.342, 13.7], [9.927, 10.162, 12.538], [10.693, 0.314, 5.751], [14.066, 10.275, 6.998], [3.745, 1.603, 12.18], [3.056, 9.466, 6.517], [1.446, 5.499, 1.074], [4.071, 3.489, 5.473], [4.249, 12.91, 5.996], [7.756, 7.401, 0.021], [8.853, 2.683, 4.427]], "Se": [[2.719, 1.805, 6.597], [13.699, 5.916, 4.249], [6.465, 13.595, 2.197], [12.802, 11.918, 3.203], [6.173, 0.383, 5.82], [6.548, 9.743, 10.937], [13.034, 0.585, 5.679], [8.017, 13.171, 9.404], [7.506, 9.91, 7.467], [10.432, 10.325, 10.167], [2.745, 4.569, 13.529], [6.264, 6.434, 12.562], [2.699, 0.558, 0.02], [3.161, 4.182, 9.629], [2.56, 0.303, 10.208], [9.569, 0.303, 3.639], [3.341, 10.96, 8.702], [7.716, 6.341, 8.972], [12.233, 9.182, 5.909], [6.22, 3.046, 0.041], [4.762, 2.926, 3.249], [6.813, 9.503, 0.65], [1.18, 11.256, 0.815], [5.942, 3.806, 6.926], [5.875, 1.608, 9.302], [13.727, 11.903, 8.659], [2.791, 5.477, 5.297], [8.288, 11.783, 13.102], [9.909, 4.827, 14.167], [9.559, 2.046, 6.839], [9.235, 1.133, 0.085], [11.094, 3.15, 3.434], [4.451, 7.399, 8.223], [3.077, 13.804, 3.829], [9.491, 7.833, 12.665], [1.319, 11.38, 5.546], [5.315, 10.996, 4.803], [0.972, 8.333, 7.775], [8.479, 3.19, 10.968], [3.414, 8.477, 13.298]], "Te": [[12.058, 10.596, 13.928], [10.263, 7.176, 2.826], [14.26, 2.067, 11.613], [5.109, 6.445, 2.054], [13.966, 7.399, 0.446], [0.127, 6.289, 11.187], [6.902, 7.138, 4.837], [12.943, 0.287, 0.979], [4.227, 11.625, 12.953], [11.631, 13.613, 11.631], [12.25, 7.085, 9.657], [0.282, 10.172, 11.394], [9.199, 10.515, 3.095], [11.085, 0.87, 9.284], [1.886, 8.7, 3.625], [14.232, 3.525, 1.774], [10.078, 5.644, 6.554], [5.675, 13.99, 12.544], [13.8, 3.669, 7.747], [10.158, 12.266, 6.768]]}}, "run_times": ["melt and quench on a learned NEP in LAMMPS, and an anneal on PET-MAD-S 1.6, 6 runs (100 atoms): 822 to 1,285 s each on 4 vCPUs (AMD EPYC, Intel Xeon).", "r²SCAN+rVV10 relaxation in VASP, 6 runs (100 atoms): 515 to 1,317 s each on 16 vCPUs (AMD EPYC, Intel Xeon).", "r²SCAN response to a field in VASP, 4 runs (100 atoms): 1,186 to 3,446 s each on 16 vCPUs (AMD EPYC, Intel Xeon).", "r²SCAN+rVV10 force constants in VASP, 4 runs (100 atoms): 487 to 572 s each on 16 vCPUs (AMD EPYC, Intel Xeon).", "r²SCAN+rVV10 elastic constants in VASP, 6 runs (100 atoms): 648 to 1,603 s each on 16 vCPUs (AMD EPYC, Intel Xeon).", "HSE06 levels in VASP, 4 runs (100 atoms): 189 to 405 s each on 16 vCPUs (AMD EPYC, Intel Xeon).", "r²SCAN optical spectrum in VASP, 4 runs (100 atoms): 337 to 631 s each on 16 vCPUs (AMD EPYC, Intel Xeon)."]}